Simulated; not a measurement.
{"conductor": "TiAl (L10)", "space_group": "P4/mmm (123)", "shape": "a free-standing wire along [110]", "atoms_in_the_bare_cut's_repeat": "Al20Ti20", "nominal_diameter_nm_at_r²SCAN's_lattice": 1.71, "series": ["The wires of TiAl (L10) along [110]"], "about": "The ballistic conductance counts the channels that are open along the current, with the atoms at rest. It's the most that this perfect periodic structure could pass, with ideal contacts, and isn't a resistivity: a real line conducts far less once it's longer than a mean free path, and roughness can scatter its surface's states most.", "method": "Plane-wave PAW DFT in VASP, in r²SCAN, PBEsol and RPBE, at 450 eV, with the datasets Al and Ti_pv, about 11 Å of vacuum and no dipole correction. The structure is r²SCAN's, and in PBEsol and RPBE it's scaled evenly to that method's own bulk volume, without being relaxed again. The self-consistent run, which gives the work function, has a Gaussian smearing of 0.06 eV, and k-points that span 60 Å or more. In its fixed potential we took the bands and their slopes at 69 k-points in r²SCAN, on a mesh that is 3 times as fine near the Fermi level. Our own script then continued each level linearly across its cell of that mesh, found the chemical potential at 300 K, and averaged the number of open channels over the electrons' energies. The bulk's values are calculated likewise, along the same direction. The nominal diameter and cross-section are those of a cylinder that holds the conductor's atoms at the bulk's mean volume for an atom. The excess energy is at 0 K, over as much of the bulk crystal as its atoms make. 1 fΩ m² is 10⁻¹⁵ Ω m², and one quantum is 77.5 µS.", "structure_found_by": "Of the round cuts of about this diameter through the crystal, we took the one that breaks the fewest bonds for its girth and keeps near the formula, by a count of bonds and not by DFT. It keeps r²SCAN's bulk lattice along its axis, in the shortest repeat. PBEsol relaxed all its atoms, both as cut and from a shaken start with no symmetry. The shaken one ended no lower, to within 11 meV, so r²SCAN then relaxed the other. Longer repeats and other packings weren't searched, so it needn't be the lowest form, and a real wire might reconstruct or break up. r²SCAN's relaxation has 0.1 eV of smearing, and k-points that span 80 Å or more. With those it also tried a start with parallel moments and one with mixed signs. The cell is 1.016 eV lower with moments, so it was relaxed again with them, and the other methods start from those. Each method's final run also started from larger moments, whose state is taken, with no further relaxation, if it's over 3 meV lower. Another magnetic order may be lower still.", "tests": "Our sums gave free electrons' exact conductance within 1% in one, two and three dimensions, but they can miscount at a node or a small gap, usually upwards, unless the mesh there is very fine. Several metals' bulk conductances are within about 1% of those that a second code, our DFT code, gave by another method, and CoSi's and CuAl2's within 3%. A finer mesh moved most tested bulks' by at most about 1%. In six wires, of Cu, Ru, Mo, NiAl, CoSi and NbAs, a cutoff of 600 eV, 5 Å more vacuum or denser k-points in the self-consistent run moved r²SCAN's conductance by at most 1.3%, its excess energy by 0.2% and its work function by 0.09 eV (2%). Two other settings matter more. ", "lab_check": "The conductance hasn't been checked against measurements. The work functions missed our check, on 24 clean faces of ten elements, in films of 1.5 nm or more, against Derry, Kern and Worth's recommended values (as arXiv:1902.07811 quotes them). On average r²SCAN's were 0.28 eV (5.9%) off, PBEsol's 0.20 eV (4.2%) and RPBE's 0.41 eV (8.7%), mostly too low, where our mark was 5%. Their changes between faces were 38 to 43% off, against a mark of 35%, though about 89% had the right sign.", "doubts": ["Its planes and directions are indexed in the four-atom, face-centred cell.", "Some of these results are doubtful; see the notes after them."], "results": {"r²SCAN": {"ballistic_conductance_along": {"[110]": {"in_quanta_of_2e2_over_h": 11.6, "per_area_of_the_cross_section_per_fOhm_m2": 0.392, "the_bulk's_per_fOhm_m2": 0.841, "over_the_bulk's": 0.467, "quanta_with_the_chemical_potential_shifted_by_eV": {"-0.2": 14.0, "-0.1": 13.3, "+0.1": 10.8, "+0.2": 11.5}, "percent_in_the_up_spin": 50, "conductivity_over_the_bulk's_if_all_states_had_one_lifetime": 0.305}}, "density_of_states_at_the_chemical_potential_per_eV_and_atom_of_the_conductor": 0.598, "the_bulk's_density_of_states": 0.778, "work_function_eV": 4.19, "excess_energy_eV_per_atom": 0.473, "excess_energy_per_nominal_surface_J_m2": 2.01, "moments_in_the_atoms'_spheres_muB": {"least": -0.28, "most": 1.21, "sum": 12.06}}, "PBEsol": {"lengths_scaled_by": 0.9942, "ballistic_conductance_along": {"[110]": {"in_quanta_of_2e2_over_h": 15.5, "per_area_of_the_cross_section_per_fOhm_m2": 0.532, "the_bulk's_per_fOhm_m2": 0.887, "over_the_bulk's": 0.599, "quanta_with_the_chemical_potential_shifted_by_eV": {"-0.2": 17.1, "-0.1": 17.0, "+0.1": 15.1, "+0.2": 14.3}, "percent_in_the_up_spin": 46, "conductivity_over_the_bulk's_if_all_states_had_one_lifetime": 0.357}}, "density_of_states_at_the_chemical_potential_per_eV_and_atom_of_the_conductor": 0.889, "the_bulk's_density_of_states": 0.891, "work_function_eV": 4.24, "excess_energy_eV_per_atom": 0.5, "excess_energy_per_nominal_surface_J_m2": 2.15, "moments_in_the_atoms'_spheres_muB": {"least": -0.04, "most": 0.68, "sum": 3.46}}, "RPBE": {"lengths_scaled_by": 1.0112, "ballistic_conductance_along": {"[110]": {"in_quanta_of_2e2_over_h": 14.8, "per_area_of_the_cross_section_per_fOhm_m2": 0.49, "the_bulk's_per_fOhm_m2": 0.842, "over_the_bulk's": 0.582, "quanta_with_the_chemical_potential_shifted_by_eV": {"-0.2": 14.8, "-0.1": 15.0, "+0.1": 15.1, "+0.2": 14.3}, "percent_in_the_up_spin": 46, "conductivity_over_the_bulk's_if_all_states_had_one_lifetime": 0.33}}, "density_of_states_at_the_chemical_potential_per_eV_and_atom_of_the_conductor": 1.01, "the_bulk's_density_of_states": 0.905, "work_function_eV": 4.08, "excess_energy_eV_per_atom": 0.433, "excess_energy_per_nominal_surface_J_m2": 1.8, "moments_in_the_atoms'_spheres_muB": {"least": -0.14, "most": 1.02, "sum": 6.72}}}, "agreement_on_the_conductance_per_area": {"[110]": {"range_across_methods_as_percent_of_their_mean": 30, "it_is": "below the bulk's in every method"}}, "inside_the_wire": {"about": "In r²SCAN. The shares of the conductance along [110] weigh each state by its projections on the atoms' spheres, which favour d orbitals.", "a_bond_joins_atoms_of_the_ideal_cut_within_A": 3.37, "percent_of_the_bulk's_bonds_lost": 15, "mean_change_in_a_bond's_length_percent": -0.5, "widest_distance_across_between_nuclei_A": 16.6, "percent_of_atoms_that_lost_a_bond": 48, "percent_of_the_conductance_on_those": 50}, "structure_in_r²SCAN": {"repeat_A": [[2.8119, 0.0, 0.0]], "currents'_directions": {"[110]": [1.0, 0.0, 0.0]}, "atoms_A": [["Al", 0.0, 6.975, 11.464], ["Ti", 1.406, 8.369, 13.53], ["Ti", 1.406, 5.581, 13.53], ["Ti", 1.406, 8.365, 9.419], ["Ti", 1.406, 5.585, 9.419], ["Al", 0.0, 9.764, 11.466], ["Al", 0.0, 4.186, 11.465], ["Al", 0.0, 6.975, 15.528], ["Al", 0.0, 6.975, 7.405], ["Ti", 1.406, 11.187, 13.519], ["Ti", 1.406, 2.763, 13.519], ["Al", 0.0, 9.799, 15.535], ["Al", 0.0, 4.151, 15.535], ["Ti", 1.406, 11.184, 9.408], ["Ti", 1.406, 2.766, 9.407], ["Al", 0.0, 9.776, 7.413], ["Al", 0.0, 4.174, 7.412], ["Al", 0.0, 12.533, 11.47], ["Al", 0.0, 1.417, 11.47], ["Ti", 1.406, 8.372, 17.52], ["Ti", 1.406, 5.578, 17.52], ["Ti", 1.406, 8.399, 5.443], ["Ti", 1.406, 5.552, 5.441], ["Al", 0.0, 12.646, 15.657], ["Al", 0.0, 1.304, 15.657], ["Ti", 1.406, 11.111, 17.564], ["Ti", 1.406, 2.84, 17.564], ["Al", 0.0, 12.633, 7.305], ["Al", 0.0, 1.316, 7.305], ["Ti", 1.406, 13.873, 13.484], ["Ti", 1.406, 0.078, 13.484], ["Ti", 1.406, 13.878, 9.467], ["Ti", 1.406, 0.071, 9.468], ["Ti", 1.406, 11.101, 5.459], ["Ti", 1.406, 2.848, 5.459], ["Al", 0.0, 6.975, 19.469], ["Al", 0.0, 9.745, 19.553], ["Al", 0.0, 4.205, 19.554], ["Al", 0.0, 15.258, 11.478], ["Al", 0.0, -1.308, 11.478]], "their_moments_muB": [0.01, -0.3, -0.3, -0.24, -0.24, -0.01, -0.01, 0.01, -0.01, 0.69, 0.69, -0.01, -0.01, 0.66, 0.66, -0.02, -0.02, -0.03, -0.03, -0.06, -0.06, 1.01, 1.01, -0.01, -0.01, 1.01, 1.01, -0.01, -0.01, 1.06, 1.06, 1.06, 1.06, 1.21, 1.21, -0.02, -0.01, -0.01, -0.01, -0.01]}, "notes_on_the_results": {"doubts": ["It has moments in r²SCAN, unlike the bulk in these runs. r²SCAN tends to overestimate a metal's moments, so they may be too large or spurious."]}, "run_times": ["r²SCAN relaxation of a bulk crystal, in VASP (2 atoms): 24 s on 16 vCPUs (AMD EPYC).", "r²SCAN bands of a bulk crystal, in VASP (2 atoms): 629 s on 16 vCPUs (Intel Xeon).", "PBEsol relaxation of a bulk crystal, in VASP, 2 runs (2 atoms): 21 to 22 s each on 16 vCPUs (AMD EPYC).", "PBEsol bands of a bulk crystal, in VASP (2 atoms): 284 s on 16 vCPUs (AMD EPYC).", "RPBE relaxation of a bulk crystal, in VASP, 2 runs (2 atoms): 9 to 23 s each on 16 vCPUs (AMD EPYC).", "RPBE bands of a bulk crystal, in VASP (2 atoms): 62 s on 16 vCPUs (AMD EPYC).", "PBEsol relaxation of a wire, in VASP, 2 runs (40 atoms): 1,361 to 1,488 s each on 32 vCPUs (AMD EPYC).", "r²SCAN relaxation of a wire, in VASP, 2 runs (40 atoms): 3,459 to 6,210 s each on 32 vCPUs (AMD EPYC, Intel Xeon).", "r²SCAN single point of a wire, in VASP, 3 runs (40 atoms): 5,512 to 12,237 s each on 32 vCPUs (AMD EPYC, Intel Xeon).", "r²SCAN relaxation of a wire, in VASP, which ended unfinished (40 atoms): 7,770 s on 32 vCPUs (AMD EPYC).", "r²SCAN bands of a wire, in VASP (40 atoms): 13,080 s on 32 vCPUs (Intel Xeon).", "r²SCAN single point of a bulk crystal, in VASP (2 atoms): 64 s on 16 vCPUs (AMD EPYC).", "PBEsol bands of a wire, in VASP (40 atoms): 6,289 s on 32 vCPUs (AMD EPYC).", "PBEsol single point of a wire, in VASP (40 atoms): 2,048 s on 32 vCPUs (AMD EPYC).", "PBEsol single point of a bulk crystal, in VASP (2 atoms): 41 s on 16 vCPUs (AMD EPYC).", "RPBE bands of a wire, in VASP (40 atoms): 9,433 s on 32 vCPUs (AMD EPYC).", "RPBE single point of a wire, in VASP (40 atoms): 1,873 s on 32 vCPUs (AMD EPYC).", "RPBE single point of a bulk crystal, in VASP (2 atoms): 54 s on 16 vCPUs (AMD EPYC)."]}